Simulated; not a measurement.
{"formula": "Ag5Au2Ge", "space_group": "Pbam", "property": "Bader charges", "method": {"name": "r²SCAN, with Bader's analysis of the density", "program": "our DFT code", "known_error": "In our tests on over 100 crystals, our DFT code's and VASP's mean charges of an element differed by 0.01 e in the median, and by about 0.3 e at most, in perchlorates, where our DFT code's match a calculation with all the electrons."}, "notes": ["A Bader charge is not an oxidation state: in a salt it's usually smaller, and in an alloy it also counts how the atoms share the space.", "Our own script averages the atoms' charges, and gives any maximum of the density on a bond between two like atoms of a non-metal or metalloid to those atoms.", "Electrons between the atoms, as in an electride, count as an atom's unless the density has a maximum there.", "The values leave out spin–orbit coupling."], "values": {"mean_charges_e": {"Ag": 0.12, "Au": -0.4, "Ge": 0.22}, "mean_basin_volumes_Å3": {"Ag": 16.5, "Au": 20.1, "Ge": 16.5}}, "structure": {"cell": {"a": 5.811, "b": 11.662, "c": 4.1}, "sites": [["Ag", "2a", 0, 0, 0], ["Ag", "4g", 0.0275, 0.2512, 0], ["Ag", "4h", 0.2261, 0.8708, 0.5], ["Au", "4h", 0.2286, 0.6206, 0.5], ["Ge", "2c", 0, 0.5, 0]], "relaxed_in": "r²SCAN", "starting_structure": "a calculated one from the Alexandria database"}, "ground_state": {"method": "r²SCAN", "program": "our DFT code", "energy_above_hull_meV_per_atom": 78, "magnetic_order": "none"}, "run_times": {"this_property": ["Our DFT code, r²SCAN single point with Bader charges (16 atoms, 324 k-points): 12 s on 16 vCPUs (AMD EPYC)."]}}